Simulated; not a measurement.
{"formula": "Li5Pt2H9", "space_group": "I4/mcm", "property": "Seebeck coefficient against doping and temperature", "of": {"carriers": "electrons"}, "method": {"name": "Boltzmann equation at a constant relaxation time, on r²SCAN's bands with spin–orbit coupling", "program": "The DFT code and BoltzTraP2 26.3.1", "known_error": "In our tests on 18 doped crystals with gaps under 1 eV in r²SCAN, it missed 76 measured coefficients by 24 μV/K in the median, and nine in ten by under 100."}, "notes": ["BoltzTraP2 interpolated the bands from 90 k-points that symmetry leaves distinct, and misses further points near the edges by about 1 meV.", "The undoped values hang on the gap, and the coefficient above all on the assumption that electrons and holes have the same relaxation time.", "Each mass is that of one parabolic band with as many electrons and the same conductivity or Seebeck coefficient. Those are of the electrons alone, and count the undoped crystal's own among them.", "The values without an axis are for grains of all orientations side by side.", "While one sign of carrier conducts, the coefficient depends on how the relaxation time changes with energy, and not on its length. The second set of values has scattering in proportion to the density of states, which in doped crystals missed measurements by more, nearly always falling short, and sometimes had the wrong sign.", "The highest power factor is sought among the dopings of 10¹⁷ to 10²¹ per cm³ that give the coefficient the carriers' own sign, and leave the Fermi level within 0.5 eV of the gap.", "Doping only moves the Fermi level in the static crystal's bands, which is crude at 10²¹ per cm³. Phonon drag and polarons are left out, and whether the crystal can be so doped or so heated isn't calculated."], "caution": "Some of these results are doubtful; see the notes after them.", "values": {"net_doping_per_cm3": [1e+18, 1e+19, 1e+20, 1e+21], "seebeck_coefficient_microvolt_per_K": {"300 K": [-273, -196, -60, null], "600 K": [-125, -170, -110, null], "900 K": [-108, -125, -138, null]}, "seebeck_coefficient_with_scattering_by_density_of_states_microvolt_per_K": {"300 K": [-298, -156, -39, null], "600 K": [-206, -188, -79, null], "900 K": [-172, -168, -108, null]}, "seebeck_coefficient_by_axis_microvolt_per_K": {"a": {"300 K": [-275, -196, -60, null], "600 K": [-111, -163, -110, null], "900 K": [-91, -111, -138, null]}, "c": {"300 K": [-271, -195, -60, null], "600 K": [-138, -177, -110, null], "900 K": [-126, -139, -139, null]}}, "conductivity_over_relaxation_time_1e18_per_ohm_m_s": {"300 K": [0.11, 0.68, 6.6, null], "600 K": [0.91, 1.2, 6.6, null], "900 K": [2.6, 2.8, 6.9, null]}, "conductivity_over_relaxation_time_by_axis_1e18_per_ohm_m_s": {"a": {"300 K": [0.08, 0.51, 5.0, null], "600 K": [0.7, 0.9, 4.9, null], "900 K": [2.0, 2.2, 5.2, null]}, "c": {"300 K": [0.16, 1.0, 9.8, null], "600 K": [1.3, 1.8, 9.8, null], "900 K": [3.7, 4.1, 10, null]}}, "undoped_seebeck_coefficient_microvolt_per_K": {"300 K": -181, "600 K": -116, "900 K": -106}, "undoped_seebeck_coefficient_with_scattering_by_density_of_states_microvolt_per_K": {"300 K": -324, "600 K": -207, "900 K": -173}, "undoped_seebeck_coefficient_by_axis_microvolt_per_K": {"a": {"300 K": -184, "600 K": -102, "900 K": -89}, "c": {"300 K": -178, "600 K": -131, "900 K": -124}}, "undoped_conductivity_over_relaxation_time_1e18_per_ohm_m_s": {"300 K": 0.071, "600 K": 0.89, "900 K": 2.6}, "undoped_conductivity_over_relaxation_time_by_axis_1e18_per_ohm_m_s": {"a": {"300 K": 0.053, "600 K": 0.69, "900 K": 2.0}, "c": {"300 K": 0.11, "600 K": 1.3, "900 K": 3.7}}, "undoped_carriers_of_each_sign_per_cm3": {"300 K": 8.1e+17, "600 K": 1e+19, "900 K": 3.1e+19}, "fermi_level_above_the_conduction_band_bottom_eV": {"300 K": [-0.04, 0.02, 0.17, null], "600 K": [-0.02, 0.0, 0.16, null], "900 K": [0.01, 0.02, 0.15, null]}, "conductivity_mass_in_electron_masses": {"300 K": [0.41, 0.42, 0.43, null], "600 K": [0.42, 0.42, 0.43, null], "900 K": [0.43, 0.43, 0.44, null]}, "seebeck_mass_in_electron_masses": {"300 K": [0.44, 0.44, 0.44, null], "600 K": [0.44, 0.44, 0.44, null], "900 K": [0.44, 0.44, 0.44, null]}, "highest_power_factor_over_relaxation_time_1e10_W_per_m_K2_s": {"300 K": 2.9, "600 K": 8.0, "900 K": 14}, "doping_at_that_power_factor_per_cm3": {"300 K": 3e+19, "600 K": 9e+19, "900 K": 2e+20}, "seebeck_coefficient_at_that_power_factor_microvolt_per_K": {"300 K": -132, "600 K": -119, "900 K": -111}, "gap_of_these_bands_eV": 0.17}, "structure": {"cell": {"a": 8.314, "c": 8.465}, "sites": [["Li", "4c", 0, 0, 0], ["Li", "16l", 0.149, 0.649, 0.1581], ["Pt", "8h", 0.3421, 0.8421, 0], ["H", "4d", 0, 0.5, 0], ["H", "32m", 0.0743, 0.2283, 0.1353]], "relaxed_in": "r²SCAN", "starting_structure": "a calculated one from the Materials Project"}, "ground_state": {"method": "r²SCAN", "program": "dft", "energy_above_hull_meV_per_atom": 4, "magnetic_order": "none"}, "notes_on_the_results": {"notes": ["The undoped crystal's own electrons and holes change the coefficient by 10 μV/K or more up to 10¹⁸ per cm³ at 300 K, up to 10¹⁹ at 600 K and up to 10²⁰ at 900 K, and the second set's often at heavier doping and lower temperature too. Those values hang on the gap, and on giving electrons and holes the same relaxation time. r²SCAN usually makes a gap too narrow. HSE06 gives these bands a gap of 0.78 eV.", "The bands have a gap of 0.17 eV, against a gap of 0.15 eV without spin–orbit coupling.", "Within 0.3 eV of their bottom, the conduction bands have minima at Γ (one valley).", "A null Seebeck coefficient at one doping is where the Fermi level would lie over 0.5 eV beyond the gap, which wasn't calculated.", "The remaining notes are on the crystal's structure and ground state.", "In r²SCAN, a gap as narrow as this crystal's is often half the real one, or less."]}, "run_times": {"this_property": ["r²SCAN+SOC single point with band energies, 3 runs (32 atoms, 4×4×4 k-mesh): from 18 s (bands at 89 k-points) to 22 s (bands at 18 k-points) on 16 vCPUs, summing to 60 s.", "BoltzTraP2, band interpolation and Boltzmann transport (32 atoms, 3 bands, 90 irreducible k-points): 3 s on 4 vCPUs (AMD EPYC).", "BoltzTraP2, band interpolation and search for valleys (32 atoms, 3 bands, 90 irreducible k-points): 2 s on 4 vCPUs (AMD EPYC).", "Together these used 16 vCPU-minutes."]}}